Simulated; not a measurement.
{"material": "amorphous SiO₂/largely crystalline HfO₂ with an oxide layer of 75% Li and 25% Mo", "family": "dipole layers between amorphous silica and largely crystalline hafnia", "design": {"dopant": "Mo", "codopant": "Li", "share": 75}, "added_cations_1e14_per_cm2": {"Li": 5.44, "Mo": 1.81}, "method": "Learned potentials made this structure. NEP89 quenched the two films, and PET-MAD relaxed them, and then, with every mass set to 25 u, melted the middle of the stack at 5000 K, held it at 3200 K for 4.5 ps, cooled it to 1400 K in 9 ps and then to 100 K, and relaxed it. r²SCAN at 500 eV (PAW, Γ point, dipole correction) then relaxed it for up to 12 steps, towards 0.12 eV/Å. Atoms tagged 0 stayed where the potentials put them, and those tagged 2 moved as one body. The undoped stacks' and crystalline oxides' values were calculated beforehand in the DFT code, with the same PAW files. A threshold shift is the vacuum step of a blank, which is the same stack with a layer of HfO₂, less this stack's.", "check_against_measurements": "This method missed its check: for six elements, differences between mean shifts were 0.32 V off, where 0.25 was allowed and predicting no change gives 0.44. That supports a large change's direction, and not its size. The other quantities are unchecked. No measured shift was compared for Li. No measured shift was compared for Mo.", "limits": "There is no silicon channel, gate metal or fixed charge, and the layer was put at the interface by hand. The potentials have no explicit long-range electrostatics. PET-MAD's energies favour large dipoles more than r²SCAN's do, so it probably exaggerates differences between layers. The slab's free faces can set its gap. The melt's height is fixed by an assumed volume for each oxide, which the added thickness mostly repeats.", "note": "This is one small glass. Its step scatters from glass to glass by 0.6 to 1.2 V, depending on the layer, so only the mean of many is a prediction. A state's shares are as the DFT code divides it among the atoms, and another division would give other shares.", "zero_of_the_shifts": "The blank only adds HfO₂ to HfO₂, which should shift nothing, yet its vacuum step lies 0.26 ± 0.05 V from that of the stack with no layer, for an unknown cause. So the zero of these shifts is unsure by about that much, and those from the blank were mostly more negative than the measured ones.", "threshold_shift_of_all_cells_V": {"mean": -0.818, "standard_error": 0.082, "cells": 128, "mean_from_the_stack_with_no_layer": -0.553}, "r2SCAN": {"vacuum_step_hafnia_less_silica_eV": -1.748, "slab_gap_eV": 1.233, "highest_filled_state_shares": {"Si": 0.03, "O": 0.94, "Hf": 0.0, "Li": 0.03, "Mo": 0.0}, "lowest_empty_state_shares": {"Si": 0.0, "O": 0.37, "Hf": 0.05, "Li": 0.0, "Mo": 0.58}, "threshold_shift_V": -0.557, "largest_force_left_eV_per_angstrom": 0.091, "dopants": {"Li": {"effective_coordination_number": 3.18, "oxygen_bond_angstrom": 1.949, "share_of_its_oxygens_on_Si": 0.58, "share_of_its_oxygens_on_Hf": 0.47}, "Mo": {"effective_coordination_number": 5.36, "oxygen_bond_angstrom": 1.891, "share_of_its_oxygens_on_Si": 0.18, "share_of_its_oxygens_on_Hf": 0.64}}, "Si_O_Si_bridges": 43, "oxygens_on_one_Si": 11, "O_O_bonds": 0}, "structure_from_the_learned_potentials": {"cell_angstrom": [10.5, 10.5, 28.0], "elements": "Si O Si Si Si O O Si O O Si O O O O O Si O Si O O O O Si O Si Si O O O O Si O O O Si Si Si O O O Si Si Si Si O Si O O O O O O Si O O Si O O O O O O O O O Si O O Si O O Hf Hf O O O O Hf O Hf O O O O O O O Hf O O O O Hf Hf O O O Hf Hf O O Hf Hf O O O Hf O O O O O O O Hf Hf O Hf O O O O O O O O Hf O Hf O Hf Hf O O Hf O Hf O Hf O Hf Hf O Li O O Li O Mo O O O Li Li O Mo Li O O Li", "tags": "00010100000110000111010101100011010000111011011010101100001101001110101121222121112211121121222212212221221122112221221111221112121121122122111111111111111111111", "positions_angstrom": [[4.517, 4.554, 6.035], [3.075, 4.313, 6.728], [4.161, 9.939, 6.052], [9.289, 5.856, 10.678], [8.043, 7.101, 6.118], [4.026, 0.537, 10.15], [4.951, 3.144, 5.379], [3.866, 0.668, 8.533], [1.1, 3.578, 8.395], [8.564, 9.489, 8.484], [5.426, 1.963, 6.396], [9.403, 7.038, 9.556], [9.881, 9.324, 10.579], [9.339, 2.092, 8.123], [1.422, 2.11, 6.288], [8.844, 5.83, 5.521], [1.598, 0.598, 6.868], [3.717, 7.233, 13.908], [3.284, 10.426, 11.504], [7.257, 8.239, 10.347], [9.036, 8.365, 6.18], [1.932, 1.983, 14.539], [6.899, 2.22, 6.961], [6.065, 2.674, 14.311], [2.257, 0.732, 8.347], [6.533, 6.832, 10.763], [8.757, 8.51, 9.757], [7.51, 6.721, 7.615], [4.508, 1.939, 7.749], [8.569, 0.456, 6.226], [0.14, 3.067, 12.871], [10.372, 7.249, 13.323], [5.689, 4.797, 7.142], [3.392, 10.44, 15.469], [2.621, 10.382, 5.833], [6.006, 6.187, 7.914], [9.541, 4.578, 6.237], [8.461, 1.982, 6.742], [5.475, 6.992, 11.955], [5.752, 6.173, 9.491], [7.694, 5.751, 11.161], [9.264, 9.726, 7.016], [3.348, 1.207, 14.426], [0.424, 2.596, 14.406], [1.624, 3.633, 6.842], [1.685, 10.322, 11.149], [0.248, 9.848, 11.83], [5.227, 0.574, 5.581], [6.695, 6.801, 14.482], [0.638, 4.596, 5.978], [3.527, 0.79, 12.838], [5.017, 7.252, 7.193], [0.516, 8.7, 12.925], [4.626, 8.06, 12.869], [9.304, 4.631, 7.87], [4.519, 5.859, 5.044], [5.155, 7.275, 5.567], [0.322, 10.137, 7.061], [7.055, 3.172, 15.593], [3.792, 8.924, 11.776], [6.736, 7.377, 5.183], [6.949, 1.304, 14.047], [4.384, 8.617, 5.146], [4.37, 9.854, 7.692], [5.951, 3.844, 13.269], [9.744, 4.438, 10.161], [9.822, 2.239, 11.686], [8.979, 3.137, 5.72], [3.697, 4.861, 15.438], [10.008, 3.449, 8.755], [4.582, 2.174, 14.832], [10.5, 2.222, 10.215], [3.722, 2.955, 21.436], [1.931, 6.698, 18.741], [8.965, 1.544, 20.95], [3.724, 1.583, 22.91], [1.975, 4.073, 21.134], [7.24, 0.016, 19.299], [0.223, 2.959, 21.431], [7.256, 2.757, 19.264], [5.432, 6.765, 18.754], [0.208, 3.872, 15.408], [5.47, 1.545, 20.95], [3.72, 6.843, 22.881], [9.846, 1.484, 14.919], [0.199, 5.343, 19.028], [9.043, 0.072, 17.499], [1.977, 9.33, 21.122], [3.381, 9.499, 17.204], [7.628, 9.57, 15.647], [7.222, 4.404, 22.954], [1.643, 10.319, 17.829], [3.719, 4.401, 22.956], [0.225, 8.213, 21.402], [5.47, 5.551, 22.52], [8.971, 4.07, 21.139], [8.968, 5.29, 17.114], [3.728, 9.639, 22.94], [8.975, 0.289, 22.528], [9.019, 6.561, 18.801], [5.47, 4.071, 21.144], [0.224, 4.404, 22.949], [7.225, 8.21, 21.406], [8.088, 1.282, 15.731], [0.222, 6.843, 22.874], [5.468, 6.798, 20.928], [1.727, 5.42, 17.07], [0.216, 3.972, 17.442], [5.48, 9.328, 21.125], [1.974, 6.803, 20.924], [0.247, 7.921, 19.174], [3.659, 8.012, 19.184], [7.22, 1.585, 22.911], [0.226, 9.641, 22.94], [0.224, 1.584, 22.901], [8.842, 1.481, 18.884], [3.726, 8.211, 21.404], [7.22, 6.844, 22.882], [7.151, 4.19, 17.495], [3.968, 0.302, 18.618], [8.878, 2.719, 17.294], [8.069, 9.052, 12.781], [8.966, 6.8, 20.925], [7.229, 9.64, 22.945], [7.246, 5.519, 19.076], [3.754, 2.697, 19.364], [7.145, 8.011, 19.302], [1.974, 5.551, 22.513], [2.446, 7.752, 16.845], [7.22, 2.957, 21.437], [0.206, 2.392, 19.173], [5.526, 1.522, 18.815], [8.972, 5.551, 22.515], [5.379, 3.038, 17.516], [5.629, 9.022, 13.693], [5.477, 0.289, 22.529], [1.978, 1.547, 20.948], [3.736, 4.183, 17.308], [8.975, 9.328, 21.123], [1.978, 0.289, 22.526], [6.526, 0.665, 17.143], [2.157, 1.482, 18.83], [2.515, 6.409, 15.281], [2.07, 2.88, 17.392], [5.332, 5.402, 14.147], [9.144, 7.361, 14.367], [5.621, 8.625, 17.415], [9.513, 5.57, 15.209], [0.907, 6.371, 14.199], [7.312, 9.362, 17.785], [10.015, 0.671, 12.328], [5.641, 5.556, 17.15], [8.617, 8.114, 17.426], [0.858, 0.782, 9.636], [7.203, 3.878, 11.936], [10.069, 6.39, 11.99], [7.382, 8.393, 14.238], [0.013, 9.298, 17.739], [8.253, 2.431, 11.721], [3.69, 5.509, 18.83], [7.847, 0.73, 12.479]]}, "structure_after_r2SCAN": {"cell_angstrom": [10.5, 10.5, 28.0], "elements": "Si O Si Si Si O O Si O O Si O O O O O Si O Si O O O O Si O Si Si O O O O Si O O O Si Si Si O O O Si Si Si Si O Si O O O O O O Si O O Si O O O O O O O O O Si O O Si O O Hf Hf O O O O Hf O Hf O O O O O O O Hf O O O O Hf Hf O O O Hf Hf O O Hf Hf O O O Hf O O O O O O O Hf Hf O Hf O O O O O O O O Hf O Hf O Hf Hf O O Hf O Hf O Hf O Hf Hf O Li O O Li O Mo O O O Li Li O Mo Li O O Li", "tags": "00010100000110000111010101100011010000111011011010101100001101001110101121222121112211121121222212212221221122112221221111221112121121122122111111111111111111111", "positions_angstrom": [[4.517, 4.554, 6.035], [3.075, 4.313, 6.728], [4.161, 9.939, 6.052], [9.34, 5.883, 10.664], [8.043, 7.101, 6.118], [4.069, 0.578, 10.135], [4.951, 3.144, 5.379], [3.866, 0.668, 8.533], [1.1, 3.578, 8.395], [8.564, 9.489, 8.484], [5.426, 1.963, 6.396], [9.449, 7.065, 9.544], [9.946, 9.353, 10.555], [9.339, 2.092, 8.123], [1.422, 2.11, 6.288], [8.844, 5.83, 5.521], [1.598, 0.598, 6.868], [3.821, 7.38, 13.9], [3.352, 10.466, 11.484], [7.3, 8.253, 10.347], [9.036, 8.365, 6.18], [2.083, 2.06, 14.469], [6.899, 2.22, 6.961], [6.209, 2.766, 14.25], [2.257, 0.732, 8.347], [6.578, 6.846, 10.748], [8.799, 8.533, 9.76], [7.51, 6.721, 7.615], [4.508, 1.939, 7.749], [8.569, 0.456, 6.226], [0.234, 3.109, 12.828], [10.466, 7.279, 13.289], [5.689, 4.797, 7.142], [3.556, 10.529, 15.412], [2.621, 10.382, 5.833], [6.006, 6.187, 7.914], [9.541, 4.578, 6.237], [8.461, 1.982, 6.742], [5.544, 7.015, 11.962], [5.779, 6.178, 9.5], [7.75, 5.782, 11.152], [9.264, 9.726, 7.016], [3.5, 1.291, 14.37], [0.575, 2.66, 14.356], [1.624, 3.633, 6.842], [1.75, 10.36, 11.152], [0.307, 9.88, 11.811], [5.227, 0.574, 5.581], [6.762, 6.9, 14.494], [0.638, 4.596, 5.978], [3.648, 0.845, 12.796], [5.017, 7.252, 7.193], [0.591, 8.732, 12.901], [4.742, 8.152, 12.833], [9.304, 4.631, 7.87], [4.519, 5.859, 5.044], [5.155, 7.275, 5.567], [0.322, 10.137, 7.061], [7.223, 3.281, 15.507], [3.876, 8.968, 11.734], [6.736, 7.377, 5.183], [7.07, 1.376, 14.015], [4.384, 8.617, 5.146], [4.37, 9.854, 7.692], [6.073, 3.917, 13.192], [9.767, 4.456, 10.155], [9.886, 2.268, 11.676], [8.979, 3.137, 5.72], [3.884, 4.98, 15.366], [10.008, 3.449, 8.755], [4.721, 2.275, 14.774], [10.527, 2.239, 10.196], [3.934, 3.086, 21.346], [2.13, 6.812, 18.661], [9.177, 1.675, 20.861], [3.936, 1.714, 22.82], [2.187, 4.204, 21.044], [7.466, 0.132, 19.241], [0.435, 3.089, 21.341], [7.464, 2.886, 19.187], [5.633, 6.901, 18.653], [0.393, 3.945, 15.353], [5.682, 1.675, 20.86], [3.932, 6.973, 22.791], [10.016, 1.547, 14.893], [0.402, 5.452, 18.957], [9.211, 0.183, 17.398], [2.189, 9.46, 21.032], [3.567, 9.595, 17.145], [7.772, 9.653, 15.597], [7.434, 4.534, 22.864], [1.838, 10.422, 17.776], [3.931, 4.531, 22.866], [0.437, 8.344, 21.312], [5.682, 5.682, 22.43], [9.183, 4.201, 21.049], [9.179, 5.395, 17.044], [3.94, 9.77, 22.85], [9.187, 0.419, 22.438], [9.229, 6.683, 18.705], [5.682, 4.202, 21.054], [0.436, 4.534, 22.859], [7.437, 8.34, 21.316], [8.236, 1.381, 15.662], [0.434, 6.974, 22.784], [5.68, 6.929, 20.838], [1.928, 5.505, 17.019], [0.422, 4.061, 17.386], [5.692, 9.458, 21.035], [2.186, 6.933, 20.834], [0.461, 8.045, 19.096], [3.859, 8.155, 19.092], [7.432, 1.716, 22.822], [0.438, 9.771, 22.85], [0.436, 1.715, 22.811], [9.037, 1.593, 18.791], [3.938, 8.341, 21.314], [7.432, 6.974, 22.793], [7.346, 4.309, 17.42], [4.173, 0.44, 18.508], [9.057, 2.829, 17.212], [8.204, 9.096, 12.745], [9.178, 6.93, 20.835], [7.441, 9.77, 22.855], [7.445, 5.655, 18.981], [3.958, 2.823, 19.283], [7.353, 8.15, 19.205], [2.186, 5.682, 22.423], [2.622, 7.85, 16.772], [7.432, 3.087, 21.347], [0.41, 2.514, 19.078], [5.731, 1.646, 18.736], [9.184, 5.681, 22.425], [5.581, 3.162, 17.448], [5.787, 9.12, 13.59], [5.689, 0.419, 22.439], [2.19, 1.677, 20.859], [3.936, 4.31, 17.234], [9.187, 9.459, 21.033], [2.19, 0.42, 22.436], [6.732, 0.792, 17.097], [2.371, 1.596, 18.745], [2.652, 6.49, 15.225], [2.28, 2.979, 17.309], [5.443, 5.489, 14.008], [9.226, 7.372, 14.325], [5.828, 8.743, 17.336], [9.681, 5.593, 15.149], [1.02, 6.434, 14.173], [7.525, 9.471, 17.721], [10.085, 0.702, 12.317], [5.822, 5.673, 17.081], [8.867, 8.238, 17.361], [0.907, 0.807, 9.64], [7.244, 3.892, 11.796], [10.143, 6.416, 11.965], [7.508, 8.452, 14.207], [0.205, 9.402, 17.591], [8.32, 2.457, 11.721], [3.89, 5.646, 18.76], [7.904, 0.748, 12.434]]}, "run_times": ["melt and quench of 2 cells with the learned potential PET-MAD, 64 runs (161 atoms): 2,026 to 5,312 s each on 4 vCPUs (AMD EPYC, Intel Xeon).", "r²SCAN relaxation, 128 runs (161 atoms): 101 to 1,311 s each on 16 vCPUs (AMD EPYC, Intel Xeon).", "HSE06 single point, 4 runs (161 atoms): 416 to 1,036 s each on 16 vCPUs (AMD EPYC, Intel Xeon)."]}